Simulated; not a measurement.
{"formula": "Cd3ZnTe4", "space_group": "I-42m", "property": "infrared spectrum", "method": {"name": "r²SCAN+rVV10, from the harmonic vibrations at Γ and the Born charges, with the response to a field in r²SCAN", "program": "dft", "known_error": "In our tests of r²SCAN on 200 measured infrared and Raman lines of 41 crystals, half of the frequencies were within 1.6% and nine in ten within 7%, soft ones worst, but no intensity was compared with a measurement."}, "notes": ["By symmetry, the optical modes are 2A1 + 2B1, seen in Raman spectra alone; 4B2 + 6E, seen in both Raman and infrared spectra; and A2, seen in neither.", "Only a few kinds of bond are examined in naming a mode's motion, so it may also stretch others.", "The lines are at their harmonic, transverse frequencies. Stability away from Γ wasn't calculated. Intensities are areas, averaged over directions and for a mole of the formula as it's written. A relative one has the largest as 100, and is null where symmetry forbids the line. Brackets give the direction of the field that is absorbed. Only the main shares of the kinetic energy are given.", "The values leave out spin–orbit coupling.", "The remaining notes are on the crystal's structure and ground state.", "The gap in r²SCAN+rVV10 is typically 20 to 30% too narrow, by our tests.", "With spin–orbit coupling a gap in r²SCAN+rVV10 is usually too narrow, so it needn't be nearer the real one than the gap without."], "structure": {"cell": {"a": 6.409, "c": 12.79}, "sites": [["Cd", "2a", 0, 0, 0], ["Cd", "4d", 0, 0.5, 0.25], ["Zn", "2b", 0, 0, 0.5], ["Te", "8i", 0.2377, 0.2377, 0.3803]], "relaxed_in": "r²SCAN+rVV10", "starting_structure": "a calculated one from the Alexandria database"}, "values": {"infrared_active_lines": 10, "strongest_line_cm-1": 146, "its_intensity_km_per_mol": 400, "total_intensity_km_per_mol": 1007, "highest_polar_longitudinal_frequency_cm-1": 187, "lines": [{"frequency_cm-1": 36, "symmetry": "E (⊥ c)", "relative_intensity": 0, "raman_active": true, "kinetic_energy": "Cd 53%, Te 41%"}, {"frequency_cm-1": 46, "symmetry": "B1", "relative_intensity": null, "raman_active": true, "kinetic_energy": "Cd 66%, Te 34%"}, {"frequency_cm-1": 50, "symmetry": "B2 (∥ c)", "relative_intensity": 0, "raman_active": true, "kinetic_energy": "Cd 43%, Te 36%, Zn 21%"}, {"frequency_cm-1": 56, "symmetry": "E (⊥ c)", "relative_intensity": 0, "raman_active": true, "kinetic_energy": "Cd 44%, Te 42%"}, {"frequency_cm-1": 124, "symmetry": "A2", "relative_intensity": null, "raman_active": false, "kinetic_energy": "Te 100%"}, {"frequency_cm-1": 125, "symmetry": "A1", "relative_intensity": null, "raman_active": true, "kinetic_energy": "Te 100%"}, {"frequency_cm-1": 127, "symmetry": "E (⊥ c)", "relative_intensity": 16, "raman_active": true, "kinetic_energy": "Cd 78%", "motion": "stretches Cd–Te"}, {"frequency_cm-1": 135, "symmetry": "A1", "relative_intensity": null, "raman_active": true, "kinetic_energy": "Te 100%"}, {"frequency_cm-1": 138, "symmetry": "B2 (∥ c)", "relative_intensity": 12, "raman_active": true, "kinetic_energy": "Cd 79%", "motion": "stretches Cd–Te"}, {"frequency_cm-1": 144, "symmetry": "B2 (∥ c)", "relative_intensity": 45, "raman_active": true, "kinetic_energy": "Te 56%, Cd 41%", "motion": "stretches Cd–Te"}, {"frequency_cm-1": 146, "symmetry": "E (⊥ c)", "relative_intensity": 100, "raman_active": true, "kinetic_energy": "Te 52%, Cd 45%", "motion": "stretches Cd–Te"}, {"frequency_cm-1": 149, "symmetry": "E (⊥ c)", "relative_intensity": 0, "raman_active": true, "kinetic_energy": "Te 59%, Cd 41%", "motion": "stretches Cd–Te"}, {"frequency_cm-1": 162, "symmetry": "B1", "relative_intensity": null, "raman_active": true, "kinetic_energy": "Te 66%, Cd 34%", "motion": "stretches Cd–Te"}, {"frequency_cm-1": 170, "symmetry": "E (⊥ c)", "relative_intensity": 52, "raman_active": true, "kinetic_energy": "Zn 59%, Te 40%", "motion": "stretches Zn–Te"}, {"frequency_cm-1": 175, "symmetry": "B2 (∥ c)", "relative_intensity": 25, "raman_active": true, "kinetic_energy": "Zn 61%, Te 39%", "motion": "stretches Zn–Te"}]}, "ground_state": {"method": "r²SCAN+rVV10", "program": "dft", "energy_above_hull_meV_per_atom": 4, "magnetic_order": "none"}, "notes_on_the_results": {"notes": ["The Born charges, as means over directions and each element's atoms, are 2.20 for Cd, 2.08 for Zn and −2.17 for Te."]}, "run_times": {"this_property": ["r²SCAN+rVV10 finite-difference Γ-point phonons with their ground state (8 atoms, 5×5×5 k-mesh): 1.9 min on 16 vCPUs (Intel Xeon).", "r²SCAN DFPT permittivity and Born charges with their ground state (8 atoms, 5×5×5 k-mesh, 7×7×7 k-mesh for the density and further k-points of its own for the field's response): 1.8 min on 4 vCPUs (AMD EPYC).", "Together these used 38 vCPU-minutes."]}}